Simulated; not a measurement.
{"material": "amorphous SiO₂/largely crystalline HfO₂ with an oxide layer of Ti, at 10.9×10¹⁴ cations/cm²", "family": "thinner and thicker dipole layers between amorphous silica and largely crystalline hafnia", "design": {"dopant": "Ti", "codopant": null, "share": 50, "cations": 12}, "added_cations_1e14_per_cm2": {"Ti": 10.88}, "method": "Learned potentials made this structure. NEP89 quenched the two films, and PET-MAD relaxed them, and then, with every mass set to 25 u, melted the middle of the stack at 5000 K, held it at 3200 K for 4.5 ps, cooled it to 1400 K in 9 ps and then to 100 K, and relaxed it. r²SCAN at 500 eV (PAW, Γ point, dipole correction) then relaxed it for up to 12 steps, towards 0.12 eV/Å. Atoms tagged 0 stayed where the potentials put them, and those tagged 2 moved as one body. The undoped stacks' and crystalline oxides' values were calculated beforehand in the DFT code, with the same PAW files. A threshold shift is the vacuum step of a blank, which is the same stack with a layer of HfO₂, less this stack's. The blank's layer has as many cations as this one. What HSE06 adds to the blank is taken from a blank with eight. No cell was tested for whether bonds still join the silica to the hafnia.", "check_against_measurements": "At this dose the method failed its check. With La, Al and Y, mean shifts from the blank were 0.37 V off, where predicting no shift gives 0.29, though the three came out in the measured order. From the stack with no layer, which wasn't the check's zero, they were 0.20 V off. The measured values were interpolated or scaled from other doses, and the other elements and quantities are unchecked at this one. Measured with Ti alone, in other stacks: about +0.25 V for 1 nm of its oxide (Maeng et al., Applied Physics Letters 96, 082905, 2010).", "limits": "There is no silicon channel, gate metal or fixed charge, and the layer was put at the interface by hand. The potentials have no explicit long-range electrostatics. PET-MAD's energies favour large dipoles more than r²SCAN's do, so it probably exaggerates differences between layers. The slab's free faces can set its gap. The melt's height is fixed by an assumed volume for each oxide, which the added thickness mostly repeats.", "note": "This is one small glass. Its step scatters from glass to glass by 0.6 to 1.2 V, depending on the layer, so only the mean of many is a prediction. A state's shares are as the DFT code divides it among the atoms, and another division would give other shares.", "zero_of_the_shifts": "The blank only adds HfO₂ to HfO₂, which should shift nothing, yet its vacuum step lies 0.41 ± 0.05 V from that of the stack with no layer, for an unknown cause. So the zero of these shifts is unsure by about that much, and those from the blank were mostly more negative than the measured ones. This layer's mean shift is negative from the blank and positive from the stack with no layer, so the calculation doesn't show which way it moves a threshold.", "threshold_shift_of_all_cells_V": {"mean": -0.198, "standard_error": 0.073, "cells": 126, "mean_from_the_stack_with_no_layer": 0.211}, "r2SCAN": {"vacuum_step_hafnia_less_silica_eV": -2.254, "slab_gap_eV": 2.952, "highest_filled_state_shares": {"Si": 0.0, "O": 0.94, "Hf": 0.03, "Ti": 0.03}, "lowest_empty_state_shares": {"Si": 0.0, "O": 0.19, "Hf": 0.04, "Ti": 0.76}, "threshold_shift_V": 0.178, "largest_force_left_eV_per_angstrom": 0.108, "dopants": {"Ti": {"effective_coordination_number": 4.64, "oxygen_bond_angstrom": 1.904, "share_of_its_oxygens_on_Si": 0.21, "share_of_its_oxygens_on_Hf": 0.64}}, "Si_O_Si_bridges": 43, "oxygens_on_one_Si": 10, "O_O_bonds": 0}, "structure_from_the_learned_potentials": {"cell_angstrom": [10.5, 10.5, 30.0], "elements": "Si Si Si O O Si O Si O O O O O Si O Si O Si O O O Si O O Si O O O O O Si Si Si O Si Si O Si O O O O Si O Si O O O O O Si Si O O O Si Si O O O Si O O Si O O O O O O O O Hf O O O Hf O O O O O O O O O O O Hf Hf O O O O Hf O Hf Hf Hf Hf Hf O O O O Hf O Hf O Hf Hf O O O O Hf O O Hf O Hf Hf Hf O O Hf Hf O Hf Hf O O O O Hf O O O O O O O O O O Ti Ti O O Ti O O O O Ti O Ti Ti O Ti O O O O O O Ti O O O O O Ti Ti O O O Ti O Ti", "tags": "100000100111101010100010000011111100110000011010001111111110111101101000122212212212222111111221112121211212122211211122211221112212212111221221111111111111111111111111111111111111", "positions_angstrom": [[4.961, 8.271, 11.974], [4.351, 6.326, 8.792], [2.448, 8.462, 7.943], [2.838, 4.144, 6.103], [7.627, 9.33, 5.245], [5.653, 1.527, 7.692], [5.243, 0.647, 8.972], [7.677, 0.293, 5.94], [6.146, 0.677, 6.373], [7.937, 1.226, 20.75], [8.522, 7.112, 12.608], [3.863, 5.98, 10.348], [4.572, 9.142, 10.631], [7.079, 5.138, 6.045], [3.305, 9.202, 17.548], [1.261, 4.443, 6.353], [1.872, 4.224, 10.278], [0.442, 7.311, 6.294], [4.112, 1.027, 12.736], [1.574, 8.473, 6.56], [0.241, 3.421, 5.552], [9.214, 2.897, 5.868], [7.797, 4.848, 11.731], [8.537, 1.519, 5.209], [8.112, 7.9, 5.875], [5.745, 7.101, 8.634], [7.882, 7.853, 7.496], [10.353, 6.924, 7.744], [9.751, 3.862, 10.13], [8.059, 10.302, 11.552], [0.043, 7.606, 9.242], [9.378, 10.195, 10.546], [7.55, 6.434, 11.513], [0.237, 6.219, 10.054], [7.291, 6.694, 8.485], [4.309, 4.074, 6.781], [3.962, 3.358, 11.372], [8.607, 7.339, 14.215], [3.362, 9.729, 8.291], [4.557, 2.524, 7.094], [8.149, 4.062, 5.484], [8.451, 0.153, 7.357], [8.473, 1.536, 8.226], [9.497, 8.744, 9.778], [4.035, 10.334, 9.649], [7.405, 5.312, 7.637], [1.449, 8.401, 9.212], [3.285, 7.091, 7.857], [7.002, 2.208, 8.296], [9.685, 7.836, 5.441], [5.204, 0.286, 13.637], [9.075, 3.814, 11.637], [7.95, 6.643, 9.939], [2.47, 5.16, 12.651], [8.352, 2.392, 11.883], [8.026, 1.027, 12.657], [3.235, 1.914, 11.711], [9.211, 0.977, 9.56], [0.118, 10.307, 11.581], [4.376, 4.826, 8.216], [3.102, 4.751, 11.169], [6.084, 7.115, 11.696], [1.789, 2.286, 12.371], [0.533, 4.682, 9.535], [0.984, 4.418, 7.972], [3.103, 0.921, 10.415], [4.607, 0.282, 15.195], [9.368, 2.627, 7.466], [0.415, 2.649, 18.949], [7.318, 6.586, 5.311], [1.026, 5.926, 5.715], [5.529, 4.662, 5.856], [1.39, 9.705, 20.673], [3.922, 6.412, 22.969], [6.409, 1.165, 24.728], [3.922, 9.911, 22.97], [6.833, 3.031, 20.627], [6.452, 6.412, 22.771], [1.205, 6.408, 22.792], [8.292, 9.898, 19.05], [6.408, 4.663, 24.725], [3.61, 1.158, 24.789], [3.165, 10.413, 20.053], [8.849, 8.159, 24.791], [1.164, 4.658, 24.748], [6.409, 8.168, 24.721], [9.179, 2.905, 22.976], [6.991, 4.805, 17.198], [9.44, 8.305, 18.401], [8.678, 0.211, 15.73], [0.446, 2.919, 15.133], [0.042, 4.583, 21.171], [1.934, 5.364, 15.217], [6.451, 9.919, 22.767], [2.461, 6.409, 24.372], [9.859, 9.286, 16.711], [0.969, 6.408, 20.664], [6.441, 2.839, 17.233], [10.296, 1.156, 23.271], [9.464, 1.151, 19.27], [7.702, 9.91, 24.356], [5.228, 8.296, 21.12], [1.206, 9.91, 22.79], [5.261, 4.545, 21.198], [2.46, 4.946, 20.45], [2.461, 2.907, 24.371], [3.562, 5.22, 17.98], [10.294, 4.656, 23.274], [8.103, 6.935, 17.696], [7.702, 6.409, 24.358], [2.461, 9.909, 24.372], [9.178, 9.907, 22.974], [0.08, 8.195, 21.216], [3.179, 2.628, 19.92], [6.454, 2.908, 22.768], [1.325, 3.072, 20.643], [2.436, 3.214, 17.019], [7.625, 7.875, 20.501], [7.702, 2.906, 24.357], [3.609, 8.159, 24.788], [5.04, 4.661, 23.252], [1.547, 9.252, 16.413], [4.194, 8.249, 19.183], [1.206, 2.903, 22.789], [3.924, 2.91, 22.972], [8.651, 5.078, 18.474], [6.866, 9.836, 20.582], [7.213, 7.028, 14.981], [5.039, 8.163, 23.25], [5.042, 1.161, 23.251], [6.931, 9.818, 16.331], [1.165, 8.16, 24.748], [8.848, 4.656, 24.789], [2.377, 7.855, 20.089], [10.295, 8.159, 23.274], [5.094, 6.366, 19.523], [0.31, 1.149, 21.051], [10.197, 4.608, 17.207], [1.166, 1.16, 24.748], [8.852, 1.155, 24.79], [5.471, 3.122, 19.137], [9.179, 6.408, 22.979], [3.608, 4.66, 24.786], [5.531, 9.874, 19.052], [5.438, 7.946, 17.379], [4.31, 1.208, 19.499], [0.004, 9.565, 13.288], [1.908, 0.891, 16.594], [9.757, 6.425, 14.934], [3.433, 1.892, 15.959], [5.505, 9.284, 13.123], [4.856, 5.891, 15.723], [5.412, 1.213, 21.012], [9.733, 1.284, 17.195], [1.33, 3.553, 13.592], [9.156, 0.78, 13.808], [5.283, 9.852, 16.907], [0.443, 5.95, 16.196], [2.414, 7.975, 15.146], [0.72, 2.457, 16.852], [9.994, 6.451, 19.326], [3.001, 2.846, 14.557], [10.25, 4.078, 12.735], [4.838, 1.187, 17.59], [7.514, 1.836, 16.043], [3.64, 7.614, 12.609], [6.475, 6.524, 20.797], [7.605, 5.023, 20.312], [4.832, 3.323, 16.165], [0.774, 7.382, 17.271], [6.609, 1.071, 13.449], [8.966, 8.913, 14.313], [2.276, 7.029, 13.616], [6.373, 6.567, 16.505], [0.336, 9.913, 19.046], [0.848, 7.914, 12.982], [8.086, 2.925, 18.837], [3.548, 4.727, 16.225], [0.985, 10.11, 14.609], [4.087, 4.582, 19.62]]}, "structure_after_r2SCAN": {"cell_angstrom": [10.5, 10.5, 30.0], "elements": "Si Si Si O O Si O Si O O O O O Si O Si O Si O O O Si O O Si O O O O O Si Si Si O Si Si O Si O O O O Si O Si O O O O O Si Si O O O Si Si O O O Si O O Si O O O O O O O O Hf O O O Hf O O O O O O O O O O O Hf Hf O O O O Hf O Hf Hf Hf Hf Hf O O O O Hf O Hf O Hf Hf O O O O Hf O O Hf O Hf Hf Hf O O Hf Hf O Hf Hf O O O O Hf O O O O O O O O O O Ti Ti O O Ti O O O O Ti O Ti Ti O Ti O O O O O O Ti O O O O O Ti Ti O O O Ti O Ti", "tags": "100000100111101010100010000011111100110000011010001111111110111101101000122212212212222111111221112121211212122211211122211221112212212111221221111111111111111111111111111111111111", "positions_angstrom": [[5.114, 8.297, 11.936], [4.351, 6.326, 8.792], [2.448, 8.462, 7.943], [2.838, 4.144, 6.103], [7.627, 9.33, 5.245], [5.653, 1.527, 7.692], [5.279, 0.621, 8.965], [7.677, 0.293, 5.94], [6.146, 0.677, 6.373], [8.399, 1.441, 20.522], [8.771, 7.214, 12.452], [3.896, 6.039, 10.342], [4.604, 9.097, 10.598], [7.079, 5.138, 6.045], [3.661, 9.319, 17.305], [1.261, 4.443, 6.353], [1.922, 4.206, 10.226], [0.442, 7.311, 6.294], [4.447, 1.179, 12.604], [1.574, 8.473, 6.56], [0.241, 3.421, 5.552], [9.214, 2.897, 5.868], [7.921, 4.914, 11.791], [8.537, 1.519, 5.209], [8.112, 7.9, 5.875], [5.745, 7.101, 8.634], [7.882, 7.853, 7.496], [10.353, 6.924, 7.744], [9.781, 3.891, 10.096], [8.287, 10.329, 11.571], [0.067, 7.595, 9.236], [9.525, 10.221, 10.482], [7.702, 6.485, 11.486], [0.299, 6.223, 10.06], [7.291, 6.694, 8.485], [4.309, 4.074, 6.781], [4.083, 3.407, 11.23], [8.967, 7.471, 14.04], [3.362, 9.729, 8.291], [4.557, 2.524, 7.094], [8.149, 4.062, 5.484], [8.451, 0.153, 7.357], [8.473, 1.536, 8.226], [9.541, 8.755, 9.757], [4.07, 10.309, 9.633], [7.405, 5.312, 7.637], [1.471, 8.391, 9.218], [3.285, 7.091, 7.857], [7.002, 2.208, 8.296], [9.685, 7.836, 5.441], [5.481, 0.364, 13.502], [9.185, 3.881, 11.623], [8.028, 6.63, 9.896], [2.56, 5.224, 12.513], [8.468, 2.46, 11.846], [8.296, 1.083, 12.62], [3.409, 1.962, 11.646], [9.269, 1.002, 9.528], [0.354, 10.38, 11.398], [4.376, 4.826, 8.216], [3.17, 4.756, 11.058], [6.229, 7.143, 11.68], [2.002, 2.312, 12.382], [0.569, 4.693, 9.518], [0.984, 4.418, 7.972], [3.173, 0.905, 10.425], [4.837, 0.342, 15.024], [9.368, 2.627, 7.466], [0.826, 2.876, 18.709], [7.318, 6.586, 5.311], [1.026, 5.926, 5.715], [5.529, 4.662, 5.856], [1.84, 9.903, 20.375], [4.454, 6.613, 22.682], [6.941, 1.367, 24.442], [4.454, 10.113, 22.684], [7.306, 3.24, 20.35], [6.983, 6.614, 22.485], [1.736, 6.609, 22.506], [8.707, 10.147, 18.801], [6.94, 4.864, 24.439], [4.141, 1.359, 24.502], [3.646, 10.541, 19.778], [9.38, 8.361, 24.505], [1.695, 4.86, 24.462], [6.941, 8.37, 24.435], [9.71, 3.106, 22.69], [7.386, 4.966, 16.904], [9.76, 8.412, 18.308], [9.021, 0.324, 15.589], [0.714, 3.012, 15.012], [0.535, 4.773, 20.927], [2.227, 5.368, 14.964], [6.982, 10.12, 22.481], [2.992, 6.61, 24.085], [10.161, 9.395, 16.55], [1.4, 6.596, 20.358], [6.784, 3.036, 16.969], [10.828, 1.358, 22.985], [9.894, 1.35, 19.038], [8.233, 10.111, 24.07], [5.732, 8.514, 20.845], [1.737, 10.111, 22.504], [5.745, 4.718, 20.92], [2.867, 5.146, 20.02], [2.992, 3.109, 24.085], [4.207, 5.16, 17.617], [10.825, 4.858, 22.988], [8.475, 7.095, 17.471], [8.233, 6.611, 24.072], [2.992, 10.11, 24.086], [9.71, 10.109, 22.688], [0.516, 8.405, 20.906], [3.636, 2.787, 19.709], [6.985, 3.109, 22.482], [1.796, 3.278, 20.37], [2.882, 3.315, 16.826], [8.09, 8.086, 20.125], [8.233, 3.107, 24.071], [4.14, 8.36, 24.501], [5.572, 4.863, 22.966], [1.792, 9.431, 16.346], [4.607, 8.455, 18.965], [1.738, 3.104, 22.503], [4.456, 3.112, 22.686], [9.101, 5.227, 18.153], [7.296, 10.07, 20.3], [7.567, 7.19, 14.804], [5.571, 8.364, 22.964], [5.573, 1.363, 22.965], [7.243, 9.934, 16.062], [1.696, 8.362, 24.462], [9.379, 4.857, 24.503], [2.826, 8.046, 19.866], [10.826, 8.361, 22.987], [5.486, 6.56, 19.298], [0.791, 1.346, 20.782], [10.716, 4.908, 16.982], [1.697, 1.362, 24.462], [9.383, 1.357, 24.504], [5.927, 3.24, 18.878], [9.71, 6.61, 22.693], [4.139, 4.862, 24.5], [5.967, 10.085, 18.746], [5.781, 8.074, 17.155], [4.752, 1.389, 19.236], [0.367, 9.708, 13.13], [2.252, 1.043, 16.429], [10.135, 6.596, 14.769], [3.759, 2.002, 15.744], [5.728, 9.368, 12.978], [5.202, 6.013, 15.393], [5.882, 1.369, 20.744], [10.154, 1.425, 16.991], [1.51, 3.674, 13.508], [9.52, 0.907, 13.687], [5.617, 9.987, 16.683], [0.945, 6.352, 16.011], [2.207, 7.78, 15.178], [1.112, 2.632, 16.714], [10.296, 6.556, 19.193], [3.339, 3.122, 14.402], [10.405, 4.146, 12.666], [5.143, 1.37, 17.325], [7.91, 1.947, 15.948], [3.864, 7.651, 12.727], [6.944, 6.715, 20.491], [8.036, 5.231, 20.02], [5.278, 3.373, 15.74], [1.106, 7.625, 17.381], [6.924, 1.075, 13.482], [9.349, 9.039, 14.125], [2.377, 7.008, 13.458], [6.7, 6.689, 16.281], [0.787, 10.125, 18.756], [1.098, 8.006, 12.74], [8.547, 3.138, 18.591], [3.97, 4.738, 15.758], [1.437, 10.18, 14.436], [4.551, 4.76, 19.302]]}, "run_times": ["melt and quench of 2 cells with the learned potential PET-MAD, 64 runs (180 atoms): 2,387 to 5,662 s each on 4 vCPUs (AMD EPYC, Intel Xeon).", "r²SCAN relaxation, 128 runs (180 atoms): 97 to 650 s each on 16 vCPUs (AMD EPYC, Intel Xeon).", "HSE06 single point, 4 runs (180 atoms): 464 to 600 s each on 16 vCPUs (AMD EPYC)."]}